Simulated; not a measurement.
{"formula": "Nb2SiTe4", "space_group": "P2_1/c", "property": "band gap under pressure", "method": {"name": "r²SCAN+rVV10, from cells of slightly less and more volume with the shape and atoms relaxed, at 0 K", "program": "dft", "known_error": "In our tests of r²SCAN on nine mostly stiff crystals without moments, the gap's dE/d ln V was on average 1.0 eV from the measured one and its dE/dP 7 meV per GPa, though a soft crystal's error per GPa can be many times that."}, "notes": ["Its molecules, chains or layers are only weakly bound to one another, so the modulus, and any slope per GPa, is rough.", "The slopes leave out spin–orbit coupling, which can change them."], "caution": "Some of these results are doubtful; see the notes after them.", "values": {"gap_slope_with_pressure_meV_per_GPa": -17.3, "gap_slope_with_log_volume_eV": 0.53, "least_direct_gap_slope_with_log_volume_eV": -0.34, "hydrostatic_bulk_modulus_GPa": 30.5}, "structure": {"cell": {"a": 6.36, "b": 7.924, "c": 15.003, "beta": 106.88}, "sites": [["Nb", "4e", 0.1466, 0.0367, 0.2497], ["Nb", "4e", 0.3536, 0.7124, 0.2501], ["Si", "4e", 0.2499, 0.1255, 0.7503], ["Te", "4e", 0.0631, 0.2347, 0.881], ["Te", "4e", 0.1156, 0.733, 0.8808], ["Te", "4e", 0.3845, 0.5176, 0.6188], ["Te", "4e", 0.4362, 0.017, 0.6193]], "relaxed_in": "r²SCAN+rVV10", "starting_structure": "a calculated one from the Materials Project"}, "ground_state": {"method": "r²SCAN+rVV10", "program": "dft", "energy_above_hull_meV_per_atom": 0, "band_gap_eV": 0.18, "band_gap_with_spin_orbit_eV": 0.18, "magnetic_order": "none"}, "notes_on_the_results": {"notes": ["With 1% less and more volume (steps of 0.01 in ln V), and the shape and atoms relaxed, the pressure changes by +0.32 and −0.29 GPa, which is a bulk modulus of 30.5 GPa. Each 1% of volume changes a by 0.12%, b by 0.10% and c by 0.71%, and the angles too.", "The r²SCAN+rVV10 gap changes by −5 meV when squeezed and by +6 meV when stretched, so dE/d ln V is 0.53 eV and dE/dP is −17.3 meV per GPa.", "The least direct gap changes by +4 meV when squeezed and by −3 meV when stretched, so its dE/d ln V is −0.34 eV and its dE/dP is 11.3 meV per GPa.", "A slope of under 1 eV in the volume is within the method's error, so even its sign is unsure.", "The remaining notes are on the crystal's structure and ground state.", "The ground state's band edges weren't searched for again with spin–orbit coupling, so its gap with that may be too wide.", "In r²SCAN+rVV10, a gap as narrow as this crystal's is often half the real one, or less."]}, "run_times": {"this_property": ["r²SCAN+rVV10 relaxation in a fixed cell, 7 runs (28 atoms, 60 k-points): from 26 s (1 step) to 92 s (6 steps) on 16 vCPUs (AMD EPYC), summing to 6.7 min.", "r²SCAN+rVV10 single point with band energies, 3 runs (28 atoms, 36 k-points, bands at 95 k-points): 68 to 77 s each on 16 vCPUs (AMD EPYC), summing to 3.7 min.", "Together these used 2.8 vCPU-hours."]}}